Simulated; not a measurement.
{"formula": "EuRu2Si2", "space_group": "I4/mmm", "property": "surface energy and work function", "of": {"face": "(1 0 3)", "termination": "Ru, with Si at 0.44 Å beneath it as cut"}, "method": {"name": "r²SCAN on a slab", "program": "dft", "known_error": "In our r²SCAN tests on four faces of Fe and Ni, work functions were 0.25 to 1.0 eV too low, and Fe's mean surface energy matched measurement; other magnets' are untested."}, "notes": ["The slab was started in the crystal's magnetic order, and no other was tried at the face.", "The surface stress is rough: in our test on one face of a metal, it went from 0.8 to 1.9 N/m with the mesh and the thickness.", "The moments are sizes, for each element's outermost atoms, however deep those lie. Each is within a sphere whose radius is about 0.4 of its atom's shortest bond, so a change in that bond at the face changes the value by that alone.", "The cut breaks 17.8 Eu–Ru (3.23 Å), 11.9 Eu–Si (3.28 Å), 5.9 Ru–Ru (2.97 Å) and 5.9 Ru–Si (2.37 Å) bonds per nm², for the two new faces together.", "The slab is bare and stoichiometric. A learned potential (PET-OMat) chose its cut and starting positions, from which r²SCAN relaxed it. A reconstruction may have been missed, and no other thickness was tried.", "The remaining notes are on the crystal's structure and ground state.", "r²SCAN puts Eu's filled 4f levels too high, which narrows the gap of a compound of divalent Eu or closes it, and its volume can be 5% too small. It also binds trivalent Eu too weakly, by about 0.6 eV for each Eu atom beyond its usual error, in our test against measurement.", "r²SCAN can choose the wrong magnetic order in a metal."], "values": {"surface_energy_J_per_m2": 1.62, "work_function_eV": 4.02, "tensile_surface_stress_averaged_over_directions_N_per_m": 1.0, "outer_atoms_move_out_from_slab_middle_A": {"Ru": -0.13}, "moment_within_spheres_of_topmost_atoms_μB": {"Eu": 6.79}, "their_moment_within_spheres_in_the_crystal_μB": {"Eu": 6.72}}, "structure": {"cell": {"a": 4.206, "c": 9.829}, "sites": [["Eu", "2a", 0, 0, 0], ["Ru", "4d", 0, 0.5, 0.25], ["Si", "4e", 0, 0, 0.3604]], "relaxed_in": "r²SCAN", "starting_structure": "a calculated one from the Materials Project", "slab": {"atoms": 20, "thickness_A": 10.3, "surface_cell": {"a": 4.21, "b": 8.27, "gamma": 104.7}}}, "ground_state": {"method": "r²SCAN", "program": "dft", "energy_above_hull_meV_per_atom": 0, "magnetic_order": "ferromagnetic"}, "run_times": {"this_property": ["The learned potential PET-OMat, first guess at the structure, which DFT may not use (5 atoms): 10 s on 4 vCPUs (AMD EPYC).", "The learned potential PET-OMat, screening and relaxations of candidate slabs, 3 runs (at most 96 atoms): from 25 s (1 face) to 89 s (12 faces) on 16 vCPUs, summing to 2.5 min.", "r²SCAN relaxation in a fixed cell, 5 runs (spin-polarised, cell with vacuum): from 47 s (15 atoms, 81 k-points, 5 steps) to 1.8 min (30 atoms, 36 k-points, 4 steps) on 16 vCPUs (Intel Xeon), summing to 7.0 min.", "r²SCAN single point, 8 runs (spin-polarised): from 17 s (5 atoms, 2,873 k-points) to 3.8 min (30 atoms, 78 k-points, cell with vacuum) on 16 vCPUs, summing to 14 min.", "r²SCAN single point, 2 runs (5 atoms, 2,366 k-points, spin-polarised): 1.8 to 3.3 min each on 4 vCPUs (Intel Xeon).", "Together these used 6.7 vCPU-hours.", "These runs were for 5 cuts of its faces together."]}}